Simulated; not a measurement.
{"formula": "Rh5SnAs", "space_group": "P4/mmm", "property": "band gap", "method": {"name": "HSE06, without phonons or spin–orbit coupling", "program": "dft", "known_error": "In our tests HSE06 closed several narrow gaps, of up to 0.3 eV, and an optical one of 0.75 eV. A zero can also be false where the real crystal has a lower symmetry."}, "structure": {"cell": {"a": 4.02, "c": 6.619}, "sites": [["Rh", "1a", 0, 0, 0], ["Rh", "4i", 0, 0.5, 0.286], ["Sn", "1c", 0.5, 0.5, 0], ["As", "1b", 0, 0, 0.5]], "relaxed_in": "r²SCAN", "starting_structure": "a calculated one from the Open Quantum Materials Database"}, "values": {"band_gap_eV": 0.0, "band_gap_with_spin_orbit_eV": null}, "ground_state": {"method": "r²SCAN", "program": "dft", "energy_above_hull_meV_per_atom": 76, "band_gap_eV": 0.0, "band_gap_with_spin_orbit_eV": 0.0, "magnetic_order": "none"}, "notes_on_the_results": {"notes": ["HSE06 with spin–orbit coupling wasn't run, since so plain a metal would have no gap with it either."]}, "run_times": {"this_property": ["HSE06 single point with band energies (7 atoms, 128 k-points, bands at 3 k-points): 20 s on 16 vCPUs (Intel Xeon)."]}}